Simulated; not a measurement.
{"formula": "Y2NiSb", "space_group": "Amm2", "property": "Bader charges", "method": {"name": "r²SCAN, with Bader's analysis of the density", "program": "our DFT code", "known_error": "In our tests on over 100 crystals, our DFT code's and VASP's mean charges of an element differed by 0.01 e in the median, and by about 0.3 e at most, in perchlorates, where our DFT code's match a calculation with all the electrons."}, "notes": ["A Bader charge is not an oxidation state: in a salt it's usually smaller, and in an alloy it also counts how the atoms share the space.", "Our own script averages the atoms' charges, and gives any maximum of the density on a bond between two like atoms of a non-metal or metalloid to those atoms.", "Electrons between the atoms, as in an electride, count as an atom's unless the density has a maximum there.", "The values leave out spin–orbit coupling."], "caution": "The crystal's structure or ground state is in some doubt; see the notes after the results.", "values": {"mean_charges_e": {"Y": 1.6, "Ni": -1.51, "Sb": -1.69}, "mean_basin_volumes_Å3": {"Y": 17.2, "Ni": 26.7, "Sb": 34.5}}, "structure": {"cell": {"a": 4.166, "b": 4.154, "c": 11.06}, "sites": [["Y", "2a", 0, 0, 0], ["Y", "2b", 0.5, 0, 0.2915], ["Ni", "2a", 0, 0, 0.7407], ["Sb", "2b", 0.5, 0, 0.582]], "relaxed_in": "r²SCAN", "starting_structure": "a calculated one from the Alexandria database"}, "ground_state": {"method": "r²SCAN", "program": "our DFT code", "energy_above_hull_meV_per_atom": 89, "magnetic_order": "none"}, "notes_on_the_results": {"notes": ["The remaining notes are on the crystal's structure and ground state.", "Another structure of this formula, one built by analogy with a form of La₂NiSb, in space group Pnma, lies 83 meV per atom below the crystal."]}, "run_times": {"this_property": ["Our DFT code, r²SCAN single point with Bader charges (4 atoms, 2,160 k-points): 82 s on 4 vCPUs (Intel Xeon)."]}}